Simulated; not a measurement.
{"formula": "C12H20AuN3Se", "space_group": "P-1", "property": "orbital make-up of the electronic states", "method": {"name": "r²SCAN+rVV10, with Löwdin's projections of the states", "program": "our DFT code", "known_error": "In our tests on 61 crystals, our DFT code and VASP agreed within 0.05 eV on a centre and 1 point on a share nine times in ten, but another choice of orbitals often changes a share by 10 to 60% of itself, and typically moves a centre by 0.1 eV, or by 0.3 for an early metal's d and 0.7 for a metal's p."}, "notes": ["Our DFT code projects the states on free atoms' orbitals, made orthogonal by Löwdin's method, and our own script averages over energy, so counts and shares are approximate.", "A shell's centre is the mean energy of the middle 80% of its filled states, over all its element's atoms, and its marks are the means around their 10% and 90% points. Its count includes its share of the bonds, so a formally empty shell has one too.", "Energies are from the valence-band top, and states are counted down to −12 eV. A shell may have gaps between its marks, so its centre is a mean and needn't be a level. Weight in a distant band can pull a mark far out, and the centre too.", "The shares of the highest filled and the lowest empty state are means over any states that are degenerate with them. Those within 0.3 eV can differ, since a flatter band nearby can outweigh that state.", "The rest of the states lies in shells that aren't named, such as most elements' outer s, or in no orbital, as between the atoms. Most metals' empty p shells aren't projected on, so their neighbours' counts and shares take in part of that weight.", "These states are calculated without spin–orbit coupling, which would split Au 5d and Se 4p.", "The remaining notes are on the crystal's structure and ground state.", "In a crystal of molecules, the gap in r²SCAN+rVV10 was typically 35 to 45% narrower than by G₀W₀ in our tests."], "caution": "Some of these results are doubtful; see the notes after them.", "structure": {"cell": {"a": 7.39, "b": 8.968, "c": 10.801, "alpha": 88.3, "beta": 82.89, "gamma": 83.72}, "sites": [["N", "2i", 0.0653, 0.2424, 0.4466], ["N", "2i", 0.0638, 0.7264, 0.7228], ["N", "2i", 0.3318, 0.5873, 0.2469], ["H", "2i", -0.0234, 0.6917, 0.0391], ["H", "2i", 0.004, 0.7937, 0.3011], ["H", "2i", 0.0965, 0.4151, 0.0781], ["H", "2i", 0.0861, 0.3807, 0.667], ["H", "2i", 0.0337, 0.9773, 0.8601], ["H", "2i", 0.1236, -0.0191, 0.5814], ["H", "2i", 0.1783, 0.2232, 0.0609], ["H", "2i", 0.2206, 0.2286, 0.7301], ["H", "2i", 0.1459, 0.6278, 0.4321], ["H", "2i", 0.1802, 0.9043, 0.971], ["H", "2i", 0.3042, -0.0155, 0.4567], ["H", "2i", 0.269, 0.9206, 0.8122], ["H", "2i", 0.3424, 0.3985, 0.4769], ["H", "2i", 0.2503, 0.5102, 0.8522], ["H", "2i", 0.3478, 0.0086, 0.6119], ["H", "2i", 0.3072, 0.5886, 0.6463], ["H", "2i", 0.2949, 0.627, 0.971], ["H", "2i", 0.439, 0.2312, 0.4017], ["H", "2i", 0.3973, 0.6539, 0.8174], ["H", "2i", 0.4731, 0.2589, 0.5587], ["Au", "2i", 0.2759, 0.0518, 0.2365], ["C", "2i", 0.0589, 0.3054, 0.0562], ["C", "2i", 0.0869, 0.2053, 0.3242], ["C", "2i", 0.1198, 0.2593, 0.6656], ["C", "2i", 0.098, 0.6692, 0.5242], ["C", "2i", 0.1056, 0.7358, 0.8547], ["C", "2i", 0.2026, 0.203, 0.5369], ["C", "2i", 0.1491, 0.8948, 0.8755], ["C", "2i", 0.2467, 0.0333, 0.5464], ["C", "2i", 0.179, 0.6504, 0.6303], ["C", "2i", 0.2722, 0.6248, 0.8733], ["C", "2i", 0.375, 0.278, 0.4907], ["C", "2i", 0.3888, 0.6954, 0.2025], ["Se", "2i", 0.5119, 0.1418, 0.872]], "relaxed_in": "r²SCAN+rVV10", "starting_structure": "a measured one from the Crystallography Open Database"}, "values": {"filled_shells": {"N 2p": {"electrons_per_atom": 3.4, "centre_eV": -4.75, "lower_mark_eV": -10.2, "upper_mark_eV": -1.4}, "H 1s": {"electrons_per_atom": 0.7, "centre_eV": -4.78, "lower_mark_eV": -8.3, "upper_mark_eV": -3.1}, "Au 5d": {"electrons_per_atom": 9.6, "centre_eV": -2.24, "lower_mark_eV": -4.4, "upper_mark_eV": -1.1}, "C 2p": {"electrons_per_atom": 2.9, "centre_eV": -4.58, "lower_mark_eV": -7.8, "upper_mark_eV": -2.0}, "Se 4p": {"electrons_per_atom": 4.3, "centre_eV": -2.14, "lower_mark_eV": -6.4, "upper_mark_eV": 0.0}}, "shares_within_0.3_eV_of_the_valence_band_top_percent": {"Se 4p": 65, "N 2p": 15, "Au 5d": 11, "C 2p": 6, "the rest": 2}, "shares_within_0.3_eV_of_the_conduction_band_bottom_percent": {"C 2p": 38, "N 2p": 22, "H 1s": 6, "Se 4p": 4, "Au 5d": 1, "the rest": 29}, "shares_of_the_highest_filled_state_percent": {"Se 4p": 58, "N 2p": 15, "C 2p": 15, "Au 5d": 10, "H 1s": 1, "the rest": 2}, "shares_of_the_lowest_empty_state_percent": {"C 2p": 37, "N 2p": 20, "H 1s": 8, "Se 4p": 3, "Au 5d": 1, "the rest": 31}}, "ground_state": {"method": "r²SCAN+rVV10", "program": "our DFT code", "energy_above_hull_meV_per_atom": 143, "magnetic_order": "none"}, "notes_on_the_results": {"notes": ["What a shell has below the lowest energy that is counted, as in the 2s bands of N, O and F, is left out, so its count can be short. That limit may run through a band here, so the marks and centres of N 2p may depend on it.", "The remaining notes are on the crystal's structure and ground state.", "The crystal's relaxation moved far from the starting structure.", "Its volume ends 8% smaller and its cell's b ends 9% shorter than in the measured structure from which it began. The calculation leaves out thermal and zero-point expansion."]}, "run_times": {"this_property": ["Our DFT code, r²SCAN+rVV10 single point with density of states (74 atoms, 36 k-points, 336-point k-mesh for the density of states): 4.5 min on 16 vCPUs (Intel Xeon)."]}}